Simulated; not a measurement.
{"series": "Core levels after a step on hydroxylated α-Al₂O₃(0001), with 15.3 bridging OH per nm²: first MF₆ binds at O–H and loses F as HF; and in this step the grafted group loses F as HF to another O–H", "what_changes": "the central atom M", "about": "These values are gathered from the members' own records, and the series may have further members that aren't given here. A pair of members is compared in the methods that have both. The methods disagree on it if two put it in opposite orders, each by more than any stated margin, and it's otherwise too close to tell if one is within that margin. Signs are counted likewise. A percentage is null where the mean size is within the margin. Agreement between methods doesn't show that they're right.", "quantities": [{"quantity": "F 1s binding energy from the clean face's vacuum level, in eV", "methods_and_checks": ["Plane-wave PAW DFT in VASP 6.6.1, as the difference of total energies with and without a core hole, corrected on a surface for the hole's periodic images. Each functional takes the same structure, which r²SCAN+rVV10 in our DFT code relaxed, mostly from a learned potential's proposal. Each element's binding energies are tied to one measured line, so the functionals' agreement on their size shows little, and it's their changes between members that test them. The runs have a frozen core, and on our test molecules r²SCAN's 2p shifts of Al, Si, P and S were on average 6 to 7% larger than all-electron PySCF's, by up to 0.6 eV, and some metals' were off by as large a share or more. A small shift whose initial- and final-state parts nearly cancel can be off by a larger one. A member with unlike atoms of an element gives the sort that its note names. Unless the quantity names an element, that atom can be of another element from one member to the next, as the one that binds comes first. Outside metals each face has its own zero, its vacuum level, so a change of binding energy between faces includes that of their potentials, and spectra wouldn't show it as it stands. Members can differ in their site and coverage, and their own records have the known errors."], "members": [{"member": "Mo", "note": "1s of F in F4Mo, bonded to Mo; its own record has a doubt; its sort is unchecked against measurements", "r²SCAN": 688.23, "HSE06": 688.24, "PBEsol": 688.23}, {"member": "W", "note": "1s of F in F4W, bonded to W; its sort is unchecked against measurements", "r²SCAN": 688.84, "HSE06": 688.85, "PBEsol": 688.82}], "agreement": {"margin": 0.1, "all methods": {"on_each_member's_sign": {"agree": 2, "disagree": 0}, "on_each_pair's_order": {"agree": 1, "disagree": 0}}, "HSE06 against r²SCAN": {"on_each_member's_sign": {"agree": 2, "disagree": 0}, "on_each_pair's_order": {"agree": 1, "disagree": 0}, "mean_difference": 0.01, "mean_absolute_difference_as_percent_of_the_mean_size": 0.0, "mean_absolute_difference_in_changes_between_members_as_percent_of_their_mean_size": 0.0}, "PBEsol against r²SCAN": {"on_each_member's_sign": {"agree": 2, "disagree": 0}, "on_each_pair's_order": {"agree": 1, "disagree": 0}, "mean_difference": -0.01, "mean_absolute_difference_as_percent_of_the_mean_size": 0.0, "mean_absolute_difference_in_changes_between_members_as_percent_of_their_mean_size": 3.3}}}, {"quantity": "shift from the substrate's own line, of a surface atom that the species has changed, in eV", "methods_and_checks": ["Plane-wave PAW DFT in VASP 6.6.1, as the difference of total energies with and without a core hole, corrected on a surface for the hole's periodic images. Each functional takes the same structure, which r²SCAN+rVV10 in our DFT code relaxed, mostly from a learned potential's proposal. Each element's binding energies are tied to one measured line, so the functionals' agreement on their size shows little, and it's their changes between members that test them. The runs have a frozen core, and on our test molecules r²SCAN's 2p shifts of Al, Si, P and S were on average 6 to 7% larger than all-electron PySCF's, by up to 0.6 eV, and some metals' were off by as large a share or more. A small shift whose initial- and final-state parts nearly cancel can be off by a larger one. A member with unlike atoms of an element gives the sort that its note names. Unless the quantity names an element, that atom can be of another element from one member to the next, as the one that binds comes first. Outside metals each face has its own zero, its vacuum level, so a change of binding energy between faces includes that of their potentials, and spectra wouldn't show it as it stands. Members can differ in their site and coverage, and their own records have the known errors."], "members": [{"member": "Mo", "note": "1s of surface O bonded to 2 Al, and to Mo of the species; its own record has a doubt; its sort is unchecked against measurements", "r²SCAN": 0.46, "HSE06": 0.58, "PBEsol": 0.42}, {"member": "W", "note": "1s of surface O bonded to 2 Al, and to W of the species; its sort is unchecked against measurements", "r²SCAN": 0.49, "HSE06": 0.58, "PBEsol": 0.47}], "agreement": {"margin": 0.1, "all methods": {"on_each_member's_sign": {"agree": 2, "disagree": 0}, "on_each_pair's_order": {"agree": 0, "disagree": 0, "too_close_to_tell": 1}}, "HSE06 against r²SCAN": {"on_each_member's_sign": {"agree": 2, "disagree": 0}, "on_each_pair's_order": {"agree": 0, "disagree": 0, "too_close_to_tell": 1}, "mean_difference": 0.105, "mean_absolute_difference_as_percent_of_the_mean_size": 22.1, "mean_absolute_difference_in_changes_between_members_as_percent_of_their_mean_size": null}, "PBEsol against r²SCAN": {"on_each_member's_sign": {"agree": 2, "disagree": 0}, "on_each_pair's_order": {"agree": 0, "disagree": 0, "too_close_to_tell": 1}, "mean_difference": -0.03, "mean_absolute_difference_as_percent_of_the_mean_size": 6.3, "mean_absolute_difference_in_changes_between_members_as_percent_of_their_mean_size": null}}}]}